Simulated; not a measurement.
{"formula": "CsLuS2", "space_group": "R-3m", "property": "lattice thermal conductivity", "of": {"temperature_K": 600}, "method": {"name": "the phonons' Boltzmann equation with three-phonon, four-phonon and isotope scattering, and wave-like tunnelling between branches, on forces from r²SCAN+rVV10", "program": "The DFT code, phono3py 4.13 and FourPhonon 1.3, with our own scripts for the force constants", "known_error": "In our test of r²SCAN near 300 K on 44 crystals that are bonded in three dimensions, it lay typically 13% above single crystals' measured values and 50% above polycrystals', and one in ten was off by a factor of 2."}, "notes": ["The crystal is taken as perfectly ordered, and any mixing of its elements on one kind of site, as in a solid solution, would usually lower the conductivity, and greatly if their masses differ widely.", "The conductivity is a mean over directions, for the perfect lattice as it is at 0 K, whether or not that survives to this temperature.", "The force constants were fitted to the forces in 108 randomly displaced supercells, with Born charges found by perturbation theory with r²SCAN.", "The strongest bonds set the cubic forces' share, which says little of a loosely held atom.", "The carriers' medians are weighted by the heat that each mode carries, and that of the free path needn't be the product of the other two. These medians follow whichever modes still carry the heat, so more scattering can raise them.", "Branches are counted from the lowest at each wavevector.", "The phonons' mesh has 3,969 wavevectors, and a listed mode's share of the heat is that of all its equivalent wavevectors together. The modes nearest Γ also stand for the longer waves that the mesh misses, so their shares, and those of the lowest frequencies, depend on the mesh. The four-phonon rates are sampled at random, so the lifetime and share of a mode that is scattered mostly that way can be far off.", "Tunnelling between branches is in the conductivity, and is left out of the shares of the heat and of the medians.", "The grains' walls are taken to scatter every phonon. The values by axis within one grain have the bulk crystal's tunnelling.", "Wavevectors q are in the reciprocal axes of the conventional cell.", "The remaining notes are on the crystal's structure and ground state.", "The gap in r²SCAN+rVV10 is typically 20 to 30% too narrow, by our tests."], "caution": "Some of these results are doubtful; see the notes after them.", "structure": {"cell": {"a": 3.97, "c": 23.994}, "sites": [["Cs", "3a", 0, 0, 0], ["Lu", "3b", 0, 0, 0.5], ["S", "6c", 0, 0, 0.2267]], "relaxed_in": "r²SCAN+rVV10", "starting_structure": "a calculated one from the Materials Project"}, "values": {"conductivity_W_per_m_K": 1.9, "conductivity_by_axis_W_per_m_K": {"a": 2.1, "b": 2.1, "c": 1.4}, "isotopically_pure_conductivity_W_per_m_K": 1.9, "conductivity_in_100_nm_grains_W_per_m_K": 1.5, "conductivity_by_axis_within_one_100_nm_grain_W_per_m_K": {"a": 1.8, "b": 1.8, "c": 1.1}, "frequency_below_which_heat_is_carried_in_100_nm_grains_cm-1": {"50%": 57, "90%": 114}, "percent_of_heat_by_the_lowest_three_branches_in_100_nm_grains": 59, "lattice_thermal_diffusivity_mm2_per_s": 1.3, "isochoric_heat_capacity_MJ_per_m3_K": 1.5, "heat_carriers": {"median_free_path_nm": 13, "median_speed_km_per_s": 2.0, "median_lifetime_ps": 6.0, "percent_of_heat_capacity_that_carries_half_the_heat": 2.2}, "frequency_below_which_heat_is_carried_cm-1": {"50%": 48, "90%": 108}, "percent_of_heat_by_frequency_cm-1": {"0 to 25": 21, "25 to 50": 31, "50 to 75": 21, "75 to 100": 13, "100 to 125": 8, "125 to 150": 0, "150 to 175": 0, "175 to 200": 1, "200 to 225": 2, "over 225": 3}, "percent_of_heat_by_branch": {"1": 25, "2": 20, "3": 21, "4": 5, "5": 16, "6": 7, "7 to 12": 6}, "modes_that_carry_the_most_heat": [{"branch": 3, "at": "q = (1/21, 0, 0)", "equivalent_wavevectors": 6, "frequency_cm-1": 19, "speed_km_per_s": 4.1, "lifetime_ps": 37, "percent_of_heat": 3.6}, {"branch": 1, "at": "q = (0, 1/21, 1/3)", "equivalent_wavevectors": 6, "frequency_cm-1": 16, "speed_km_per_s": 2.6, "lifetime_ps": 73, "percent_of_heat": 2.5}, {"branch": 2, "at": "q = (1/21, 0, 1/3)", "equivalent_wavevectors": 6, "frequency_cm-1": 16, "speed_km_per_s": 2.5, "lifetime_ps": 67, "percent_of_heat": 2.2}, {"branch": 3, "at": "q = (0, 0, 1/3)", "equivalent_wavevectors": 2, "frequency_cm-1": 20, "speed_km_per_s": 4.3, "lifetime_ps": 53, "percent_of_heat": 2.1}, {"branch": 3, "at": "q = (0, 1/21, 1/3)", "equivalent_wavevectors": 6, "frequency_cm-1": 25, "speed_km_per_s": 3.8, "lifetime_ps": 22, "percent_of_heat": 1.7}, {"branch": 2, "at": "q = (1/21, 0, 0)", "equivalent_wavevectors": 6, "frequency_cm-1": 11, "speed_km_per_s": 2.5, "lifetime_ps": 42, "percent_of_heat": 1.6}, {"branch": 1, "at": "q = (1/21, 0, 1/3)", "equivalent_wavevectors": 6, "frequency_cm-1": 13, "speed_km_per_s": 1.9, "lifetime_ps": 69, "percent_of_heat": 1.3}, {"branch": 3, "at": "q = (1/21, 0, 1/3)", "equivalent_wavevectors": 6, "frequency_cm-1": 28, "speed_km_per_s": 4.1, "lifetime_ps": 12, "percent_of_heat": 1.0}], "heat_capacity_weighted_anharmonic_linewidth_percent_of_frequency": 3.9, "cubic_forces_at_classical_thermal_displacements_percent_of_harmonic": 28, "four_phonon_percent_of_heat_carrying_phonons_scattering": 21, "tunnelling_percent_of_conductivity": 5}, "ground_state": {"method": "r²SCAN+rVV10", "program": "dft", "energy_above_hull_meV_per_atom": 0, "magnetic_order": "none"}, "notes_on_the_results": {"notes": ["The conductivity would be 40% higher without four-phonon scattering, and 4% lower in the relaxation-time approximation.", "Our own correction for the longest sound waves, which phono3py's mesh samples poorly, gives 7% of the conductivity.", "Tunnelling isn't calculated again for the mean values without four-phonon scattering, with one isotope of each element and in grains, but is held at 0.10 W/(m K).", "By the fitted force constants, the lowest optical mode at Γ is 58 cm⁻¹, moving the atoms mostly perpendicular to c, with 63% of its kinetic energy on Cs and 33% on Lu; and the lowest mode of the waves that double the cell, at q = (0, 0, 3/2), is 38 cm⁻¹, moving the atoms mostly perpendicular to c, with 80% of its kinetic energy on Lu and 20% on S. Under 40 cm⁻¹ the fit can be off by tens of cm⁻¹, and can hide a weak instability.", "A separate calculation of its harmonic spectrum, by frozen waves, found no imaginary mode at its own wavevectors."]}, "run_times": {"this_property": ["Drawing of randomly displaced supercells: 1 s on 4 vCPUs (Intel Xeon).", "r²SCAN+rVV10 single point, 58 runs: from 7 s (24 atoms, 12 k-points) to 25 s (32 atoms, 24 k-points) on 16 vCPUs (AMD EPYC), summing to 12 min.", "r²SCAN+rVV10 single point, 54 runs: from 13 s (16 atoms, 12 k-points) to 35 s (24 atoms, 10 k-points) on 4 vCPUs, summing to 19 min.", "r²SCAN DFPT permittivity and Born charges with their ground state (4 atoms, 100 k-points, further k-points of its own for the field's response): 18 s on 4 vCPUs (AMD EPYC).", "phono3py and FourPhonon, phonon Boltzmann transport with three-phonon scattering and randomly sampled four-phonon processes, after a fit of force constants to given forces (4 atoms, 3,969 three-phonon q-points): 4.2 min on 16 vCPUs (AMD EPYC).", "Together these used 5.7 vCPU-hours."]}}